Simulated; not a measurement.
{"formula": "BaScPt2Ga2", "space_group": "P-3m1", "property": "plasma frequency and Fermi velocity", "method": {"name": "r²SCAN", "program": "The DFT code and BoltzTraP2 26.3.1", "known_error": "In our tests on 28 metals, its plasma frequencies missed the measured ones by 13% in the median and were mostly too high, most of all in the magnets Fe and FeSn, at 1.7 and 2.6 times the measured."}, "notes": ["BoltzTraP2 interpolated the bands from 3649 irreducible k-points. The sums over the Fermi surface are at 300 K, without spin–orbit coupling. The plasma frequency is Drude's, unscreened. All electrons are taken to have one mean free path λ, which isn't calculated. Correlations that make electrons heavier are left out."], "structure": {"cell": {"a": 4.428, "c": 7.741}, "sites": [["Ba", "1a", 0, 0, 0], ["Sc", "1b", 0, 0, 0.5], ["Pt", "2d", "1/3", "2/3", 0.3218], ["Ga", "2d", "1/3", "2/3", 0.6821]], "relaxed_in": "r²SCAN", "starting_structure": "a calculated one from the Alexandria database"}, "values": {"plasma_frequency_eV": 4.0, "rms_fermi_velocity_1e5_m_per_s": 5.05, "resistivity_times_mean_free_path_1e-16_ohm_m2": 17.4, "lowest_plasma_frequency_eV": 2.04, "highest_plasma_frequency_eV": 4.69, "resistivity_times_mean_free_path_along_best_axis_1e-16_ohm_m2": 13.4, "resistivity_times_mean_free_path_along_worst_axis_1e-16_ohm_m2": 42.8}, "ground_state": {"method": "r²SCAN", "program": "dft", "energy_above_hull_meV_per_atom": 9, "magnetic_order": "none"}, "notes_on_the_results": {"notes": ["The plasma frequency is 4.69 eV in the ab plane and 2.04 along c, with a root mean square of 4.00. On their own k-mesh, these sums have 0.53 states per eV and atom at the Fermi level.", "The resistivity times λ is 13.4 × 10⁻¹⁶ Ω m² in the ab plane and 42.8 along c, with a harmonic mean of 17.4."]}, "run_times": {"this_property": ["r²SCAN single point with band energies, 2 runs (6 atoms, 375 k-points): 14 s (bands at 76 k-points) and 16 s (bands at 202 k-points) on 4 vCPUs (AMD EPYC).", "r²SCAN single point with band energies, 8 runs (6 atoms, 375 k-points): from 9 s (bands at 493 k-points) to 23 s (bands at 1,825 k-points) on 16 vCPUs (AMD EPYC), summing to 1.8 min.", "BoltzTraP2, band interpolation and Boltzmann transport, 4 runs (6 atoms, 5 bands): from 6 s (76 irreducible k-points) to 14 s (1,325 irreducible k-points) on 4 vCPUs (AMD EPYC), summing to 33 s.", "BoltzTraP2, band interpolation and Boltzmann transport (6 atoms, 5 bands, 3,649 irreducible k-points): 72 s on 32 vCPUs (AMD EPYC).", "Together these used 72 vCPU-minutes."]}}